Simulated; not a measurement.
{"material": "amorphous Al₀.₆Ga₀.₄O₁.₂₉N₀.₁₄ on 4H-SiC", "family": "amorphous insulators on GaN and silicon carbide", "design": {"channel": "4H-SiC", "host": "Al", "guest": "Ga", "share": 0.4, "nitrogen": 0.1}, "what": "one periodic stack of amorphous Al₀.₆Ga₀.₄O₁.₂₉N₀.₁₄ and 4H-SiC(0001), with two interfaces", "formula": "Al29Ga19C120H24N8O72Si120", "method": "Quenched from the melt with the learned potential PET-MAD, and partly relaxed in r²SCAN with the channel's inner planes held. The barriers use this stack's line-up, HSE06 edges for the channel, and dielectric-dependent PBE0 edges for the vibrating glass. The channel is two mirrored halves, whose backs are capped with hydrogen and face each other across a gap.", "check_against_measurements": {"summary": "Barriers for holes were compared with 18 photoemission values from three groups, mostly of simple oxides on GaN. A change of insulator within one group's values was 0.63 eV off, against 1.03 eV for predicting no change, but among the metal oxides alone it was hardly better than predicting no change. Barriers for electrons failed the same check (1.6 eV off, no better than no change), and oxynitrides, the interface's own dipole and the other properties are unchecked.", "properties": {"barrier for holes": {"bar": "missed, with an error in a change of 0.63 eV, where 0.5 was allowed and predicting no change gives 1.03", "least_change_taken_as_resolved": "0.65 eV"}}, "failed": {"barrier for electrons": "an error in a change of 1.63 eV, against a bar of 0.50 and 1.60 for predicting no change"}}, "known_limit": "Against 12 measured cases on GaN and SiC, ten of this method's conduction edges were within about 0.8 eV, as often high as low. MgO's was about 3 eV too low, and that of an oxide of Al and Ti 1.5 eV too high. So a change in the barrier for electrons between insulators was no better than predicting none.", "caveats": ["By our own rule, a cell is partly crystallised if its cations' strongest Bragg peak is over half a perfect crystal's. Glassy ones have 0.15 to 0.4 of it, and some lie between.", "The hybrid's gaps of these glasses can miss those of real films by about 2 eV either way. Silica's is 9.9 eV against a measured 8.9 (Afanas'ev and Stesmans, 2000), and MgO's barriers on GaN are 2.3 eV for holes and 0.1 for electrons, against a measured 1.2 and 2.8 (Supardan and colleagues, 2019)."], "against_photoemission": "This very pair wasn't compared. In the check's Al₂O₃ on 4H-SiC, the insulator's conduction edge over the channel's valence edge is 0.82 eV below one group's measured value, and the barrier for holes is 0.71 eV above one group's measured value. Nitrogen moves the valence edge, and this design may miss by another amount.", "quench_ps": 14.1, "partly_crystallised": false, "strongest_bragg_peak_of_the_cations": 0.174, "barriers_ev": {"electrons": -0.175, "holes": 2.598}, "r2scan_gap_at_one_k_point_ev": 2.058, "largest_force_left_ev_angstrom": 0.115, "structure_from_learned_potential": {"lattice_angstrom": [[9.228, 5.328, 0.0], [-9.228, 5.328, 0.0], [0.0, 0.0, 45.085]], "sites_fractional": [["Si", 0.9937, 0.4946, 0.606], ["Si", 0.1578, 0.8227, 0.6085], ["Si", 0.9937, 0.9929, 0.6083], ["Si", 0.1584, 0.3292, 0.6076], ["Si", 0.3288, 0.6638, 0.6075], ["Si", 0.3304, 0.1637, 0.608], ["Si", 0.4885, 0.491, 0.6077], ["Si", 0.6578, 0.8264, 0.6076], ["Si", 0.491, 0.9963, 0.6076], ["Si", 0.6583, 0.3344, 0.6106], ["Si", 0.8261, 0.6632, 0.6073], ["Si", 0.8245, 0.1582, 0.6082], ["C", 0.1622, 0.6605, 0.5933], ["C", 0.3242, 0.9933, 0.5941], ["C", 0.1606, 0.1629, 0.595], ["C", 0.3254, 0.4956, 0.5937], ["C", 0.4952, 0.8303, 0.5938], ["C", 0.4955, 0.3306, 0.5933], ["C", 0.6578, 0.6608, 0.5942], ["C", 0.8257, 0.9932, 0.5943], ["C", 0.6611, 0.1661, 0.5956], ["C", 0.8271, 0.4969, 0.5945], ["C", 0.9943, 0.8279, 0.5938], ["C", 0.9914, 0.3254, 0.5937], ["Si", 0.1662, 0.666, 0.5518], ["Si", 0.3315, 0.9988, 0.5523], ["Si", 0.1658, 0.166, 0.5525], ["Si", 0.3319, 0.499, 0.5519], ["Si", 0.4994, 0.8329, 0.5519], ["Si", 0.4997, 0.333, 0.5521], ["Si", 0.6651, 0.6657, 0.5521], ["Si", 0.8318, 0.9987, 0.5522], ["Si", 0.6657, 0.1673, 0.5528], ["Si", 0.8317, 0.4993, 0.5523], ["Si", 0.9994, 0.8326, 0.5521], ["Si", 0.9985, 0.3317, 0.5518], ["C", 0.1667, 0.5, 0.5381], ["C", 0.3333, 0.8333, 0.5381], ["C", 0.1667, 1.0, 0.5381], ["C", 0.3333, 0.3333, 0.5381], ["C", 0.5, 0.6667, 0.5381], ["C", 0.5, 0.1667, 0.5381], ["C", 0.6667, 0.5, 0.5381], ["C", 0.8333, 0.8333, 0.5381], ["C", 0.6667, 1.0, 0.5381], ["C", 0.8333, 0.3333, 0.5381], ["C", 0.0, 0.6667, 0.5381], ["C", 0.0, 0.1667, 0.5381], ["Si", 0.1667, 0.5, 0.4961], ["Si", 0.3333, 0.8333, 0.4961], ["Si", 0.1667, 1.0, 0.4961], ["Si", 0.3333, 0.3333, 0.4961], ["Si", 0.5, 0.6667, 0.4961], ["Si", 0.5, 0.1667, 0.4961], ["Si", 0.6667, 0.5, 0.4961], ["Si", 0.8333, 0.8333, 0.4961], ["Si", 0.6667, 1.0, 0.4961], ["Si", 0.8333, 0.3333, 0.4961], ["Si", 0.0, 0.6667, 0.4961], ["Si", 0.0, 0.1667, 0.4961], ["C", 0.1667, 0.6667, 0.4821], ["C", 0.3333, 0.0, 0.4821], ["C", 0.1667, 0.1667, 0.4821], ["C", 0.3333, 0.5, 0.4821], ["C", 0.5, 0.8333, 0.4821], ["C", 0.5, 0.3333, 0.4821], ["C", 0.6667, 0.6667, 0.4821], ["C", 0.8333, 0.0, 0.4821], ["C", 0.6667, 0.1667, 0.4821], ["C", 0.8333, 0.5, 0.4821], ["C", 0.0, 0.8333, 0.4821], ["C", 0.0, 0.3333, 0.4821], ["Si", 0.1667, 0.6667, 0.4403], ["Si", 0.3333, 0.0, 0.4403], ["Si", 0.1667, 0.1667, 0.4403], ["Si", 0.3333, 0.5, 0.4403], ["Si", 0.5, 0.8333, 0.4403], ["Si", 0.5, 0.3333, 0.4403], ["Si", 0.6667, 0.6667, 0.4403], ["Si", 0.8333, 0.0, 0.4403], ["Si", 0.6667, 0.1667, 0.4403], ["Si", 0.8333, 0.5, 0.4403], ["Si", 0.0, 0.8333, 0.4403], ["Si", 0.0, 0.3333, 0.4403], ["C", 1.0, 0.5, 0.4264], ["C", 0.1667, 0.8333, 0.4264], ["C", 0.0, 0.0, 0.4264], ["C", 0.1667, 0.3333, 0.4264], ["C", 0.3333, 0.6667, 0.4264], ["C", 0.3333, 0.1667, 0.4264], ["C", 0.5, 0.5, 0.4264], ["C", 0.6667, 0.8333, 0.4264], ["C", 0.5, 1.0, 0.4264], ["C", 0.6667, 0.3333, 0.4264], ["C", 0.8333, 0.6667, 0.4264], ["C", 0.8333, 0.1667, 0.4264], ["Si", 1.0, 0.5, 0.3844], ["Si", 0.1667, 0.8333, 0.3844], ["Si", 0.0, 0.0, 0.3844], ["Si", 0.1667, 0.3333, 0.3844], ["Si", 0.3333, 0.6667, 0.3844], ["Si", 0.3333, 0.1667, 0.3844], ["Si", 0.5, 0.5, 0.3844], ["Si", 0.6667, 0.8333, 0.3844], ["Si", 0.5, 1.0, 0.3844], ["Si", 0.6667, 0.3333, 0.3844], ["Si", 0.8333, 0.6667, 0.3844], ["Si", 0.8333, 0.1667, 0.3844], ["C", 0.1667, 0.6667, 0.3705], ["C", 0.3333, 0.0, 0.3705], ["C", 0.1667, 0.1667, 0.3705], ["C", 0.3333, 0.5, 0.3705], ["C", 0.5, 0.8333, 0.3705], ["C", 0.5, 0.3333, 0.3705], ["C", 0.6667, 0.6667, 0.3705], ["C", 0.8333, 0.0, 0.3705], ["C", 0.6667, 0.1667, 0.3705], ["C", 0.8333, 0.5, 0.3705], ["C", 0.0, 0.8333, 0.3705], ["C", 0.0, 0.3333, 0.3705], ["H", 0.1667, 0.6667, 0.3467], ["H", 0.3333, 0.0, 0.3467], ["H", 0.1667, 0.1667, 0.3467], ["H", 0.3333, 0.5, 0.3467], ["H", 0.5, 0.8333, 0.3467], ["H", 0.5, 0.3333, 0.3467], ["H", 0.6667, 0.6667, 0.3467], ["H", 0.8333, 0.0, 0.3467], ["H", 0.6667, 0.1667, 0.3467], ["H", 0.8333, 0.5, 0.3467], ["H", 0.0, 0.8333, 0.3467], ["H", 0.0, 0.3333, 0.3467], ["Si", 0.0013, 0.5044, 0.9995], ["Si", 0.1728, 0.8314, 0.9984], ["Si", 0.0074, 0.0045, 0.9956], ["Si", 0.1697, 0.3415, 0.0002], ["Si", 0.3453, 0.6713, 0.9972], ["Si", 0.3397, 0.1695, 0.0016], ["Si", 0.4986, 0.4991, 0.9994], ["Si", 0.6695, 0.8377, 0.0011], ["Si", 0.5069, 0.0073, 0.0017], ["Si", 0.6702, 0.3448, 0.0017], ["Si", 0.8358, 0.6717, 0.9991], ["Si", 0.84, 0.1738, 0.0], ["C", 0.173, 0.6667, 0.0124], ["C", 0.3356, 0.9997, 0.0141], ["C", 0.1696, 0.1704, 0.0124], ["C", 0.3369, 0.5042, 0.014], ["C", 0.5039, 0.8386, 0.0142], ["C", 0.5014, 0.3365, 0.0155], ["C", 0.6678, 0.668, 0.0135], ["C", 0.8404, 0.0053, 0.0125], ["C", 0.6732, 0.1742, 0.0143], ["C", 0.839, 0.5088, 0.0144], ["C", 0.0054, 0.8371, 0.012], ["C", 0.0024, 0.3384, 0.0142], ["Si", 0.168, 0.6664, 0.055], ["Si", 0.3331, 0.9993, 0.056], ["Si", 0.1664, 0.1668, 0.0551], ["Si", 0.3339, 0.5009, 0.0556], ["Si", 0.5001, 0.8336, 0.0559], ["Si", 0.5, 0.3341, 0.0565], ["Si", 0.6668, 0.6664, 0.0556], ["Si", 0.8353, 0.0012, 0.0552], ["Si", 0.6681, 0.1679, 0.0561], ["Si", 0.8347, 0.5022, 0.056], ["Si", 0.001, 0.8341, 0.0548], ["Si", 0.0002, 0.3343, 0.0559], ["C", 0.1667, 0.5, 0.0697], ["C", 0.3333, 0.8333, 0.0697], ["C", 0.1667, 1.0, 0.0697], ["C", 0.3333, 0.3333, 0.0697], ["C", 0.5, 0.6667, 0.0697], ["C", 0.5, 0.1667, 0.0697], ["C", 0.6667, 0.5, 0.0697], ["C", 0.8333, 0.8333, 0.0697], ["C", 0.6667, 1.0, 0.0697], ["C", 0.8333, 0.3333, 0.0697], ["C", 0.0, 0.6667, 0.0697], ["C", 0.0, 0.1667, 0.0697], ["Si", 0.1667, 0.5, 0.1117], ["Si", 0.3333, 0.8333, 0.1117], ["Si", 0.1667, 1.0, 0.1117], ["Si", 0.3333, 0.3333, 0.1117], ["Si", 0.5, 0.6667, 0.1117], ["Si", 0.5, 0.1667, 0.1117], ["Si", 0.6667, 0.5, 0.1117], ["Si", 0.8333, 0.8333, 0.1117], ["Si", 0.6667, 1.0, 0.1117], ["Si", 0.8333, 0.3333, 0.1117], ["Si", 0.0, 0.6667, 0.1117], ["Si", 0.0, 0.1667, 0.1117], ["C", 0.1667, 0.6667, 0.1257], ["C", 0.3333, 0.0, 0.1257], ["C", 0.1667, 0.1667, 0.1257], ["C", 0.3333, 0.5, 0.1257], ["C", 0.5, 0.8333, 0.1257], ["C", 0.5, 0.3333, 0.1257], ["C", 0.6667, 0.6667, 0.1257], ["C", 0.8333, 0.0, 0.1257], ["C", 0.6667, 0.1667, 0.1257], ["C", 0.8333, 0.5, 0.1257], ["C", 0.0, 0.8333, 0.1257], ["C", 0.0, 0.3333, 0.1257], ["Si", 0.1667, 0.6667, 0.1676], ["Si", 0.3333, 0.0, 0.1676], ["Si", 0.1667, 0.1667, 0.1676], ["Si", 0.3333, 0.5, 0.1676], ["Si", 0.5, 0.8333, 0.1676], ["Si", 0.5, 0.3333, 0.1676], ["Si", 0.6667, 0.6667, 0.1676], ["Si", 0.8333, 0.0, 0.1676], ["Si", 0.6667, 0.1667, 0.1676], ["Si", 0.8333, 0.5, 0.1676], ["Si", 0.0, 0.8333, 0.1676], ["Si", 0.0, 0.3333, 0.1676], ["C", 1.0, 0.5, 0.1814], ["C", 0.1667, 0.8333, 0.1814], ["C", 0.0, 0.0, 0.1814], ["C", 0.1667, 0.3333, 0.1814], ["C", 0.3333, 0.6667, 0.1814], ["C", 0.3333, 0.1667, 0.1814], ["C", 0.5, 0.5, 0.1814], ["C", 0.6667, 0.8333, 0.1814], ["C", 0.5, 1.0, 0.1814], ["C", 0.6667, 0.3333, 0.1814], ["C", 0.8333, 0.6667, 0.1814], ["C", 0.8333, 0.1667, 0.1814], ["Si", 1.0, 0.5, 0.2234], ["Si", 0.1667, 0.8333, 0.2234], ["Si", 0.0, 0.0, 0.2234], ["Si", 0.1667, 0.3333, 0.2234], ["Si", 0.3333, 0.6667, 0.2234], ["Si", 0.3333, 0.1667, 0.2234], ["Si", 0.5, 0.5, 0.2234], ["Si", 0.6667, 0.8333, 0.2234], ["Si", 0.5, 1.0, 0.2234], ["Si", 0.6667, 0.3333, 0.2234], ["Si", 0.8333, 0.6667, 0.2234], ["Si", 0.8333, 0.1667, 0.2234], ["C", 0.1667, 0.6667, 0.2374], ["C", 0.3333, 0.0, 0.2374], ["C", 0.1667, 0.1667, 0.2374], ["C", 0.3333, 0.5, 0.2374], ["C", 0.5, 0.8333, 0.2374], ["C", 0.5, 0.3333, 0.2374], ["C", 0.6667, 0.6667, 0.2374], ["C", 0.8333, 0.0, 0.2374], ["C", 0.6667, 0.1667, 0.2374], ["C", 0.8333, 0.5, 0.2374], ["C", 0.0, 0.8333, 0.2374], ["C", 0.0, 0.3333, 0.2374], ["H", 0.1667, 0.6667, 0.2611], ["H", 0.3333, 0.0, 0.2611], ["H", 0.1667, 0.1667, 0.2611], ["H", 0.3333, 0.5, 0.2611], ["H", 0.5, 0.8333, 0.2611], ["H", 0.5, 0.3333, 0.2611], ["H", 0.6667, 0.6667, 0.2611], ["H", 0.8333, 0.0, 0.2611], ["H", 0.6667, 0.1667, 0.2611], ["H", 0.8333, 0.5, 0.2611], ["H", 0.0, 0.8333, 0.2611], ["H", 0.0, 0.3333, 0.2611], ["Ga", 0.3979, 0.9718, 0.6787], ["O", 0.8543, 0.3125, 0.8119], ["Al", 0.4879, 0.7543, 0.6698], ["O", 0.3783, 0.6783, 0.9619], ["N", 0.2392, 0.9806, 0.9154], ["O", 0.5203, 0.5743, 0.7463], ["O", 0.2303, 0.8094, 0.697], ["O", 0.8465, 0.2482, 0.6939], ["O", 0.5833, 0.8742, 0.7614], ["Al", 0.0905, 0.4149, 0.8329], ["O", 0.836, 0.9733, 0.6942], ["O", 0.5981, 0.2481, 0.7906], ["O", 0.8085, 0.8516, 0.8383], ["Al", 0.5309, 0.7455, 0.9328], ["O", 0.603, 0.4355, 0.6953], ["O", 0.412, 0.2672, 0.7486], ["Al", 0.554, 0.1336, 0.8281], ["Ga", 0.1031, 0.6486, 0.6721], ["Al", 0.989, 0.3586, 0.9397], ["O", 0.1556, 0.3565, 0.9643], ["O", 0.8554, 0.5394, 0.7999], ["Al", 0.5024, 0.3496, 0.9415], ["O", 0.9283, 0.1168, 0.7768], ["O", 0.1981, 0.347, 0.7394], ["O", 0.3144, 0.2849, 0.9237], ["O", 0.3395, 0.6665, 0.6442], ["Ga", 0.4549, 0.8666, 0.7327], ["O", 0.4815, 0.4803, 0.9634], ["O", 0.2557, 0.4408, 0.8479], ["Al", 0.8196, 0.5222, 0.938], ["O", 0.8325, 0.6771, 0.9615], ["O", 0.0198, 0.5101, 0.8517], ["O", 0.0261, 0.2212, 0.8326], ["O", 0.3178, 0.3087, 0.6907], ["Al", 0.9843, 0.3327, 0.6633], ["O", 0.1462, 0.7952, 0.6439], ["O", 0.6523, 0.4598, 0.9144], ["Ga", 0.5099, 0.3727, 0.846], ["O", 0.837, 0.1596, 0.6453], ["O", 0.5434, 0.1779, 0.9177], ["Al", 0.6337, 0.7368, 0.7674], ["O", 0.4267, 0.134, 0.6957], ["Ga", 0.4996, 0.8544, 0.7996], ["O", 0.1881, 0.133, 0.7932], ["Al", 0.7778, 0.3706, 0.779], ["Ga", 0.1817, 0.874, 0.732], ["O", 0.465, 0.4786, 0.6439], ["O", 0.9832, 0.4987, 0.9626], ["O", 0.3778, 0.0599, 0.81], ["N", 0.0918, 0.9958, 0.7324], ["Ga", 0.8453, 0.1322, 0.813], ["Al", 0.887, 0.8795, 0.7209], ["Al", 0.1995, 0.1028, 0.9393], ["Al", 0.6253, 0.7315, 0.8421], ["Al", 0.7409, 0.063, 0.6836], ["O", 0.6747, 0.8379, 0.965], ["Al", 0.8434, 0.462, 0.8355], ["O", 0.4759, 0.746, 0.8593], ["O", 0.4376, 0.0021, 0.8616], ["O", 0.4047, 0.5926, 0.6924], ["Al", 0.9355, 0.7974, 0.8384], ["O", 0.8699, 0.6241, 0.8546], ["N", 0.6688, 0.3638, 0.9644], ["Al", 0.828, 0.8439, 0.6636], ["O", 0.7538, 0.4897, 0.7509], ["O", 0.2967, 0.7742, 0.8045], ["O", 0.4184, 0.3514, 0.8102], ["Al", 0.1439, 0.781, 0.9248], ["O", 0.0617, 0.6939, 0.7542], ["N", 0.5423, 0.9163, 0.6943], ["O", 0.3513, 0.1666, 0.9653], ["O", 0.1498, 0.343, 0.6452], ["Al", 0.3469, 0.528, 0.7297], ["Al", 0.4081, 0.8407, 0.8798], ["Al", 0.8928, 0.6681, 0.771], ["O", 0.3537, 0.9404, 0.7509], ["O", 0.9174, 0.5602, 0.6923], ["Al", 0.3939, 0.5577, 0.8722], ["O", 0.0181, 0.8301, 0.7994], ["Ga", 0.0501, 0.3112, 0.7659], ["O", 0.5645, 0.7198, 0.8046], ["O", 0.8457, 0.1968, 0.9625], ["O", 0.8133, 0.7346, 0.6949], ["Ga", 0.9296, 0.4229, 0.7147], ["O", 0.19, 0.8215, 0.9624], ["N", 0.8279, 0.8027, 0.7592], ["O", 0.6395, 0.0251, 0.8189], ["O", 0.5278, 0.0303, 0.9653], ["O", 0.1118, 0.3923, 0.9122], ["N", 0.0109, 0.9965, 0.9568], ["Ga", 0.188, 0.6444, 0.7741], ["Ga", 0.4124, 0.9932, 0.9318], ["Ga", 0.0143, 0.9889, 0.7752], ["O", 0.6548, 0.8173, 0.6463], ["Ga", 0.2742, 0.026, 0.8743], ["O", 0.4904, 0.9867, 0.6432], ["Al", 0.2691, 0.424, 0.9308], ["O", 0.7009, 0.7852, 0.9148], ["O", 0.2212, 0.7333, 0.892], ["Al", 0.8237, 0.8391, 0.9437], ["Ga", 0.675, 0.3252, 0.8925], ["O", 0.912, 0.363, 0.753], ["O", 0.6493, 0.3548, 0.6467], ["O", 0.9927, 0.4828, 0.6423], ["O", 0.8288, 0.3485, 0.9183], ["Al", 0.0428, 0.6662, 0.8737], ["Al", 0.4705, 0.2821, 0.6716], ["Ga", 0.2229, 0.2503, 0.8288], ["Ga", 0.5757, 0.4364, 0.7355], ["O", 0.9752, 0.9742, 0.6438], ["Al", 0.7646, 0.5589, 0.6772], ["O", 0.1357, 0.4676, 0.7932], ["O", 0.97, 0.6527, 0.9125], ["Ga", 0.2464, 0.1943, 0.724], ["O", 0.4048, 0.5779, 0.9107], ["O", 0.5488, 0.5534, 0.8577], ["O", 0.3133, 0.6608, 0.7442], ["O", 0.4853, 0.879, 0.9156], ["N", 0.6532, 0.3152, 0.851], ["O", 0.3464, 0.1735, 0.6431], ["Al", 0.4053, 0.2092, 0.7863], ["O", 0.8123, 0.6702, 0.6439], ["Al", 0.3157, 0.4406, 0.6674], ["Ga", 0.2117, 0.8894, 0.8166], ["Ga", 0.6857, 0.2115, 0.9481], ["O", 0.3203, 0.2097, 0.8597], ["O", 0.1015, 0.4749, 0.6911], ["N", 0.1205, 0.8642, 0.8539]]}, "structure_after_r2scan": {"lattice_angstrom": [[9.228, 5.328, 0.0], [-9.228, 5.328, 0.0], [0.0, 0.0, 45.085]], "sites_fractional": [["Si", 0.9945, 0.4954, 0.6062], ["Si", 0.1579, 0.8234, 0.608], ["Si", 0.9955, 0.9941, 0.6081], ["Si", 0.1612, 0.3298, 0.6074], ["Si", 0.3295, 0.6612, 0.6067], ["Si", 0.3312, 0.1638, 0.6083], ["Si", 0.4909, 0.491, 0.6076], ["Si", 0.6613, 0.8286, 0.6074], ["Si", 0.4888, 0.9907, 0.608], ["Si", 0.6577, 0.3318, 0.6101], ["Si", 0.8271, 0.6632, 0.6079], ["Si", 0.827, 0.1601, 0.6085], ["C", 0.1634, 0.6609, 0.5933], ["C", 0.3256, 0.9937, 0.5943], ["C", 0.1622, 0.1632, 0.595], ["C", 0.3276, 0.495, 0.5934], ["C", 0.4963, 0.8289, 0.5938], ["C", 0.4958, 0.3301, 0.593], ["C", 0.6596, 0.6615, 0.5945], ["C", 0.8279, 0.9954, 0.5943], ["C", 0.6597, 0.1621, 0.5963], ["C", 0.8275, 0.4966, 0.5947], ["C", 0.9945, 0.8282, 0.5937], ["C", 0.9931, 0.3266, 0.5938], ["Si", 0.1664, 0.6659, 0.5517], ["Si", 0.3318, 0.999, 0.5524], ["Si", 0.1661, 0.1661, 0.5525], ["Si", 0.3322, 0.4988, 0.5517], ["Si", 0.4996, 0.8326, 0.5518], ["Si", 0.4996, 0.3329, 0.5519], ["Si", 0.6654, 0.6657, 0.5522], ["Si", 0.8322, 0.9992, 0.5522], ["Si", 0.6653, 0.1662, 0.553], ["Si", 0.8318, 0.4995, 0.5523], ["Si", 0.9992, 0.8324, 0.5521], ["Si", 0.9987, 0.3317, 0.5519], ["C", 0.1667, 0.5, 0.5381], ["C", 0.3333, 0.8333, 0.5381], ["C", 0.1667, 1.0, 0.5381], ["C", 0.3333, 0.3333, 0.5381], ["C", 0.5, 0.6667, 0.5381], ["C", 0.5, 0.1667, 0.5381], ["C", 0.6667, 0.5, 0.5381], ["C", 0.8333, 0.8333, 0.5381], ["C", 0.6667, 1.0, 0.5381], ["C", 0.8333, 0.3333, 0.5381], ["C", 0.0, 0.6667, 0.5381], ["C", 0.0, 0.1667, 0.5381], ["Si", 0.1667, 0.5, 0.4961], ["Si", 0.3333, 0.8333, 0.4961], ["Si", 0.1667, 1.0, 0.4961], ["Si", 0.3333, 0.3333, 0.4961], ["Si", 0.5, 0.6667, 0.4961], ["Si", 0.5, 0.1667, 0.4961], ["Si", 0.6667, 0.5, 0.4961], ["Si", 0.8333, 0.8333, 0.4961], ["Si", 0.6667, 1.0, 0.4961], ["Si", 0.8333, 0.3333, 0.4961], ["Si", 0.0, 0.6667, 0.4961], ["Si", 0.0, 0.1667, 0.4961], ["C", 0.1667, 0.6667, 0.4821], ["C", 0.3333, 0.0, 0.4821], ["C", 0.1667, 0.1667, 0.4821], ["C", 0.3333, 0.5, 0.4821], ["C", 0.5, 0.8333, 0.4821], ["C", 0.5, 0.3333, 0.4821], ["C", 0.6667, 0.6667, 0.4821], ["C", 0.8333, 0.0, 0.4821], ["C", 0.6667, 0.1667, 0.4821], ["C", 0.8333, 0.5, 0.4821], ["C", 0.0, 0.8333, 0.4821], ["C", 0.0, 0.3333, 0.4821], ["Si", 0.1667, 0.6667, 0.4403], ["Si", 0.3333, 0.0, 0.4403], ["Si", 0.1667, 0.1667, 0.4403], ["Si", 0.3333, 0.5, 0.4403], ["Si", 0.5, 0.8333, 0.4403], ["Si", 0.5, 0.3333, 0.4403], ["Si", 0.6667, 0.6667, 0.4403], ["Si", 0.8333, 0.0, 0.4403], ["Si", 0.6667, 0.1667, 0.4403], ["Si", 0.8333, 0.5, 0.4403], ["Si", 0.0, 0.8333, 0.4403], ["Si", 0.0, 0.3333, 0.4403], ["C", 1.0, 0.5, 0.4264], ["C", 0.1667, 0.8333, 0.4264], ["C", 0.0, 0.0, 0.4264], ["C", 0.1667, 0.3333, 0.4264], ["C", 0.3333, 0.6667, 0.4264], ["C", 0.3333, 0.1667, 0.4264], ["C", 0.5, 0.5, 0.4264], ["C", 0.6667, 0.8333, 0.4264], ["C", 0.5, 1.0, 0.4264], ["C", 0.6667, 0.3333, 0.4264], ["C", 0.8333, 0.6667, 0.4264], ["C", 0.8333, 0.1667, 0.4264], ["Si", 1.0, 0.5, 0.3844], ["Si", 0.1667, 0.8333, 0.3844], ["Si", 0.0, 0.0, 0.3844], ["Si", 0.1667, 0.3333, 0.3844], ["Si", 0.3333, 0.6667, 0.3844], ["Si", 0.3333, 0.1667, 0.3844], ["Si", 0.5, 0.5, 0.3844], ["Si", 0.6667, 0.8333, 0.3844], ["Si", 0.5, 1.0, 0.3844], ["Si", 0.6667, 0.3333, 0.3844], ["Si", 0.8333, 0.6667, 0.3844], ["Si", 0.8333, 0.1667, 0.3844], ["C", 0.1667, 0.6667, 0.3705], ["C", 0.3333, 0.0, 0.3705], ["C", 0.1667, 0.1667, 0.3705], ["C", 0.3333, 0.5, 0.3705], ["C", 0.5, 0.8333, 0.3705], ["C", 0.5, 0.3333, 0.3705], ["C", 0.6667, 0.6667, 0.3705], ["C", 0.8333, 0.0, 0.3705], ["C", 0.6667, 0.1667, 0.3705], ["C", 0.8333, 0.5, 0.3705], ["C", 0.0, 0.8333, 0.3705], ["C", 0.0, 0.3333, 0.3705], ["H", 0.1667, 0.6667, 0.3467], ["H", 0.3333, 0.0, 0.3467], ["H", 0.1667, 0.1667, 0.3467], ["H", 0.3333, 0.5, 0.3467], ["H", 0.5, 0.8333, 0.3467], ["H", 0.5, 0.3333, 0.3467], ["H", 0.6667, 0.6667, 0.3467], ["H", 0.8333, 0.0, 0.3467], ["H", 0.6667, 0.1667, 0.3467], ["H", 0.8333, 0.5, 0.3467], ["H", 0.0, 0.8333, 0.3467], ["H", 0.0, 0.3333, 0.3467], ["Si", 0.0027, 0.5052, 0.9998], ["Si", 0.1741, 0.8322, 0.9986], ["Si", 0.0089, 0.0045, 0.9957], ["Si", 0.1711, 0.3425, 0.0002], ["Si", 0.3464, 0.6719, 0.9975], ["Si", 0.3414, 0.1705, 0.0018], ["Si", 0.5004, 0.5009, 0.0001], ["Si", 0.6708, 0.8381, 0.0013], ["Si", 0.5076, 0.0071, 0.002], ["Si", 0.6707, 0.344, 0.0016], ["Si", 0.8367, 0.6714, 0.9994], ["Si", 0.8411, 0.1739, 0.0003], ["C", 0.174, 0.6675, 0.0126], ["C", 0.3366, 0.0007, 0.0141], ["C", 0.1712, 0.1715, 0.0122], ["C", 0.3378, 0.5047, 0.0141], ["C", 0.5052, 0.839, 0.0142], ["C", 0.5029, 0.3373, 0.0155], ["C", 0.6693, 0.669, 0.0137], ["C", 0.8414, 0.0056, 0.0125], ["C", 0.6742, 0.1743, 0.0144], ["C", 0.8393, 0.5081, 0.0144], ["C", 0.0064, 0.8371, 0.012], ["C", 0.0037, 0.3388, 0.0142], ["Si", 0.1682, 0.6664, 0.0551], ["Si", 0.3332, 0.9993, 0.0559], ["Si", 0.1666, 0.167, 0.0551], ["Si", 0.3339, 0.5009, 0.0557], ["Si", 0.5002, 0.8336, 0.0559], ["Si", 0.5002, 0.3341, 0.0565], ["Si", 0.667, 0.6664, 0.0556], ["Si", 0.8355, 0.0012, 0.0552], ["Si", 0.6683, 0.168, 0.0561], ["Si", 0.8346, 0.502, 0.056], ["Si", 0.0011, 0.834, 0.0548], ["Si", 0.0005, 0.3344, 0.0559], ["C", 0.1667, 0.5, 0.0697], ["C", 0.3333, 0.8333, 0.0697], ["C", 0.1667, 1.0, 0.0697], ["C", 0.3333, 0.3333, 0.0697], ["C", 0.5, 0.6667, 0.0697], ["C", 0.5, 0.1667, 0.0697], ["C", 0.6667, 0.5, 0.0697], ["C", 0.8333, 0.8333, 0.0697], ["C", 0.6667, 1.0, 0.0697], ["C", 0.8333, 0.3333, 0.0697], ["C", 0.0, 0.6667, 0.0697], ["C", 0.0, 0.1667, 0.0697], ["Si", 0.1667, 0.5, 0.1117], ["Si", 0.3333, 0.8333, 0.1117], ["Si", 0.1667, 1.0, 0.1117], ["Si", 0.3333, 0.3333, 0.1117], ["Si", 0.5, 0.6667, 0.1117], ["Si", 0.5, 0.1667, 0.1117], ["Si", 0.6667, 0.5, 0.1117], ["Si", 0.8333, 0.8333, 0.1117], ["Si", 0.6667, 1.0, 0.1117], ["Si", 0.8333, 0.3333, 0.1117], ["Si", 0.0, 0.6667, 0.1117], ["Si", 0.0, 0.1667, 0.1117], ["C", 0.1667, 0.6667, 0.1257], ["C", 0.3333, 0.0, 0.1257], ["C", 0.1667, 0.1667, 0.1257], ["C", 0.3333, 0.5, 0.1257], ["C", 0.5, 0.8333, 0.1257], ["C", 0.5, 0.3333, 0.1257], ["C", 0.6667, 0.6667, 0.1257], ["C", 0.8333, 0.0, 0.1257], ["C", 0.6667, 0.1667, 0.1257], ["C", 0.8333, 0.5, 0.1257], ["C", 0.0, 0.8333, 0.1257], ["C", 0.0, 0.3333, 0.1257], ["Si", 0.1667, 0.6667, 0.1676], ["Si", 0.3333, 0.0, 0.1676], ["Si", 0.1667, 0.1667, 0.1676], ["Si", 0.3333, 0.5, 0.1676], ["Si", 0.5, 0.8333, 0.1676], ["Si", 0.5, 0.3333, 0.1676], ["Si", 0.6667, 0.6667, 0.1676], ["Si", 0.8333, 0.0, 0.1676], ["Si", 0.6667, 0.1667, 0.1676], ["Si", 0.8333, 0.5, 0.1676], ["Si", 0.0, 0.8333, 0.1676], ["Si", 0.0, 0.3333, 0.1676], ["C", 1.0, 0.5, 0.1814], ["C", 0.1667, 0.8333, 0.1814], ["C", 0.0, 0.0, 0.1814], ["C", 0.1667, 0.3333, 0.1814], ["C", 0.3333, 0.6667, 0.1814], ["C", 0.3333, 0.1667, 0.1814], ["C", 0.5, 0.5, 0.1814], ["C", 0.6667, 0.8333, 0.1814], ["C", 0.5, 1.0, 0.1814], ["C", 0.6667, 0.3333, 0.1814], ["C", 0.8333, 0.6667, 0.1814], ["C", 0.8333, 0.1667, 0.1814], ["Si", 1.0, 0.5, 0.2234], ["Si", 0.1667, 0.8333, 0.2234], ["Si", 0.0, 0.0, 0.2234], ["Si", 0.1667, 0.3333, 0.2234], ["Si", 0.3333, 0.6667, 0.2234], ["Si", 0.3333, 0.1667, 0.2234], ["Si", 0.5, 0.5, 0.2234], ["Si", 0.6667, 0.8333, 0.2234], ["Si", 0.5, 1.0, 0.2234], ["Si", 0.6667, 0.3333, 0.2234], ["Si", 0.8333, 0.6667, 0.2234], ["Si", 0.8333, 0.1667, 0.2234], ["C", 0.1667, 0.6667, 0.2374], ["C", 0.3333, 0.0, 0.2374], ["C", 0.1667, 0.1667, 0.2374], ["C", 0.3333, 0.5, 0.2374], ["C", 0.5, 0.8333, 0.2374], ["C", 0.5, 0.3333, 0.2374], ["C", 0.6667, 0.6667, 0.2374], ["C", 0.8333, 0.0, 0.2374], ["C", 0.6667, 0.1667, 0.2374], ["C", 0.8333, 0.5, 0.2374], ["C", 0.0, 0.8333, 0.2374], ["C", 0.0, 0.3333, 0.2374], ["H", 0.1667, 0.6667, 0.2611], ["H", 0.3333, 0.0, 0.2611], ["H", 0.1667, 0.1667, 0.2611], ["H", 0.3333, 0.5, 0.2611], ["H", 0.5, 0.8333, 0.2611], ["H", 0.5, 0.3333, 0.2611], ["H", 0.6667, 0.6667, 0.2611], ["H", 0.8333, 0.0, 0.2611], ["H", 0.6667, 0.1667, 0.2611], ["H", 0.8333, 0.5, 0.2611], ["H", 0.0, 0.8333, 0.2611], ["H", 0.0, 0.3333, 0.2611], ["Ga", 0.4146, 0.0043, 0.6799], ["O", 0.872, 0.3281, 0.8112], ["Al", 0.4952, 0.7942, 0.6675], ["O", 0.3811, 0.6792, 0.9622], ["N", 0.2498, 0.9863, 0.9157], ["O", 0.5453, 0.5982, 0.7452], ["O", 0.2502, 0.8308, 0.6957], ["O", 0.8789, 0.2687, 0.6946], ["O", 0.6078, 0.8949, 0.7618], ["Al", 0.1106, 0.4295, 0.8337], ["O", 0.847, 0.9856, 0.6948], ["O", 0.6192, 0.2652, 0.7898], ["O", 0.8286, 0.8653, 0.8388], ["Al", 0.5346, 0.7451, 0.9337], ["O", 0.6253, 0.4584, 0.6943], ["O", 0.4347, 0.2893, 0.7482], ["Al", 0.5745, 0.1494, 0.8271], ["Ga", 0.123, 0.6642, 0.6714], ["Al", 0.9943, 0.3619, 0.9403], ["O", 0.1579, 0.3602, 0.9642], ["O", 0.8746, 0.5564, 0.7997], ["Al", 0.5056, 0.3562, 0.9425], ["O", 0.953, 0.1372, 0.7762], ["O", 0.2208, 0.384, 0.7398], ["O", 0.3182, 0.2868, 0.9238], ["O", 0.3428, 0.6567, 0.6439], ["Ga", 0.4804, 0.891, 0.7333], ["O", 0.4875, 0.486, 0.964], ["O", 0.2751, 0.4524, 0.8483], ["Al", 0.8248, 0.5217, 0.9381], ["O", 0.8336, 0.6754, 0.9616], ["O", 0.0349, 0.5205, 0.852], ["O", 0.0453, 0.2359, 0.8324], ["O", 0.338, 0.3505, 0.6913], ["Al", 1.0, 0.3439, 0.6624], ["O", 0.1424, 0.7972, 0.6434], ["O", 0.6514, 0.4548, 0.9141], ["Ga", 0.5296, 0.3851, 0.8464], ["O", 0.8431, 0.1681, 0.6458], ["O", 0.5622, 0.1658, 0.9155], ["Al", 0.6588, 0.7573, 0.767], ["O", 0.4243, 0.1645, 0.6954], ["Ga", 0.5246, 0.87, 0.8002], ["O", 0.2112, 0.1519, 0.793], ["Al", 0.7988, 0.3894, 0.7783], ["Ga", 0.1993, 0.886, 0.7319], ["O", 0.4669, 0.474, 0.644], ["O", 0.9851, 0.5004, 0.963], ["O", 0.3987, 0.077, 0.8095], ["N", 0.1177, 0.0149, 0.7314], ["Ga", 0.867, 0.1507, 0.8121], ["Al", 0.9146, 0.9034, 0.7208], ["Al", 0.204, 0.1041, 0.9396], ["Al", 0.6456, 0.7445, 0.8427], ["Al", 0.7627, 0.0854, 0.6848], ["O", 0.6777, 0.8373, 0.9651], ["Al", 0.8605, 0.4743, 0.8351], ["O", 0.4923, 0.7552, 0.8595], ["O", 0.4492, 0.0069, 0.861], ["O", 0.4327, 0.6351, 0.6918], ["Al", 0.9561, 0.8115, 0.8378], ["O", 0.8868, 0.6371, 0.8539], ["N", 0.6693, 0.3614, 0.964], ["Al", 0.8335, 0.855, 0.664], ["O", 0.7748, 0.5098, 0.7505], ["O", 0.323, 0.794, 0.804], ["O", 0.4405, 0.3668, 0.8106], ["Al", 0.1501, 0.7858, 0.9252], ["O", 0.0854, 0.7101, 0.7543], ["N", 0.5638, 0.9564, 0.6947], ["O", 0.3562, 0.1711, 0.9654], ["O", 0.1587, 0.3501, 0.6447], ["Al", 0.3715, 0.5521, 0.7282], ["Al", 0.4192, 0.8466, 0.8798], ["Al", 0.9162, 0.6868, 0.7708], ["O", 0.3768, 0.9681, 0.7491], ["O", 0.9446, 0.5779, 0.6936], ["Al", 0.4133, 0.5679, 0.8726], ["O", 0.0422, 0.8486, 0.7991], ["Ga", 0.0777, 0.3334, 0.7663], ["O", 0.5902, 0.7366, 0.8046], ["O", 0.8494, 0.199, 0.9626], ["O", 0.8453, 0.7586, 0.6953], ["Ga", 0.9664, 0.4433, 0.715], ["O", 0.1934, 0.8236, 0.9626], ["N", 0.854, 0.8237, 0.7589], ["O", 0.662, 0.0417, 0.819], ["O", 0.5308, 0.0318, 0.9656], ["O", 0.1116, 0.39, 0.9119], ["N", 0.014, 0.997, 0.9568], ["Ga", 0.2131, 0.6608, 0.7742], ["Ga", 0.4204, 0.9925, 0.9318], ["Ga", 0.041, 0.0096, 0.7745], ["O", 0.6612, 0.8292, 0.6461], ["Ga", 0.2905, 0.0362, 0.8747], ["O", 0.4698, 0.9524, 0.6439], ["Al", 0.269, 0.423, 0.9301], ["O", 0.7038, 0.7839, 0.9148], ["O", 0.2311, 0.7407, 0.8922], ["Al", 0.8269, 0.8381, 0.9437], ["Ga", 0.6841, 0.3251, 0.8925], ["O", 0.9364, 0.3836, 0.7532], ["O", 0.6446, 0.345, 0.6458], ["O", 0.9964, 0.4877, 0.6425], ["O", 0.8383, 0.359, 0.9188], ["Al", 0.0551, 0.6755, 0.8737], ["Al", 0.4807, 0.3201, 0.6679], ["Ga", 0.2443, 0.2656, 0.8286], ["Ga", 0.5972, 0.4578, 0.7348], ["O", 0.9792, 0.98, 0.6436], ["Al", 0.7941, 0.5854, 0.6799], ["O", 0.1561, 0.4872, 0.7945], ["O", 0.9773, 0.6583, 0.9124], ["Ga", 0.2886, 0.1997, 0.7187], ["O", 0.4092, 0.578, 0.911], ["O", 0.5681, 0.5657, 0.8579], ["O", 0.34, 0.6871, 0.744], ["O", 0.4913, 0.8769, 0.9158], ["N", 0.6709, 0.3257, 0.8509], ["O", 0.3498, 0.1747, 0.6435], ["Al", 0.4263, 0.2274, 0.7857], ["O", 0.8143, 0.6732, 0.6446], ["Al", 0.3254, 0.4814, 0.6668], ["Ga", 0.2356, 0.9059, 0.8173], ["Ga", 0.6905, 0.2115, 0.948], ["O", 0.3389, 0.221, 0.8597], ["O", 0.1325, 0.4962, 0.6887], ["N", 0.1382, 0.8755, 0.8539]]}, "definitions": "The barrier for holes is the channel's valence edge less the insulator's, and that for electrons is the insulator's conduction edge less the channel's. By our own rule, the glass's valence edge passes over one filled level for every 20 anions, which in oxides usually puts it 0.2 to 0.7 eV under the highest, and with nitrogen can put it further. Its conduction edge passes over up to as many empty levels that are spread over fewer than ten atoms.", "run_times": ["r²SCAN and HSE06 on the channel's crystal (8 atoms): 8 s on 16 vCPUs (Intel Xeon).", "melt, quench and vibrations of the glass with PET-MAD, 6 runs (126 atoms): 2,597 to 2,928 s each on 4 vCPUs (AMD EPYC).", "r²SCAN relaxation of the glass in the DFT code, 6 runs (126 atoms): 178 to 878 s each on 16 vCPUs (AMD EPYC, Intel Xeon).", "levels of the glass in the DFT code, once with HSE06 and twice with dielectric-dependent PBE0, 6 runs (126 atoms): 267 to 640 s each on 16 vCPUs (AMD EPYC, Intel Xeon).", "melt and quench of the insulator on the channel with PET-MAD, 10 runs (296 atoms): 1,294 to 2,196 s each on 16 vCPUs (AMD EPYC).", "r²SCAN relaxation of the stack in the DFT code, 10 runs (392 atoms): 162 to 432 s each on 16 vCPUs (AMD EPYC, Intel Xeon)."]}